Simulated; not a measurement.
{"formula": "Hf3Ti2Al4", "space_group": "C2/m", "property": "optical response and colour of a metal", "method": {"name": "r²SCAN", "program": "dft", "known_error": "In our tests on 21 metals, its reflectance near 633 nm missed the measured one by 4 percentage points in the median, but by 19 to 28 in copper, TiN and AuAl₂, and in an earlier test by 38 in VN."}, "notes": ["The spectrum is that of independent particles, without local fields or spin–orbit coupling. The free electrons' damping isn't calculated, but taken as 0.1 eV. The transitions between bands are smeared by 0.1 eV, and their lifetimes, which would smooth peaks and dips, are left out.", "A reflectance is a flat surface's at normal incidence, and the colour is that of its mirror reflection in daylight. They and ε are means over polarisations. The film is free-standing and has that mean ε, and the sunlight is AM1.5G. The sphere is far smaller than the wavelength, and a value for a range is a mean over photon energy.", "The lowest plasmon is taken as the first energy at which ε₁ rises through zero with an ε₂ under 2, or under 5 if that zero is sharp. The strongest peak of energy loss can lie far higher. Over 8 eV ε₁ often grazes zero, so the plasmon can be many eV wide, and another zero could have counted. Its energy hasn't been tested against measurement."], "structure": {"cell": {"a": 10.2, "b": 4.48, "c": 8.477, "beta": 122.29}, "sites": [["Hf", "2a", 0, 0, 0], ["Hf", "4i", 0.3417, 0, 0.3252], ["Ti", "4i", 0.3603, 0, 0.691], ["Al", "4i", 0.0506, 0, 0.3841], ["Al", "4i", 0.2935, 0, 0.9552]], "relaxed_in": "r²SCAN", "starting_structure": "a calculated one from the Alexandria database"}, "values": {"unscreened_plasma_energy_of_free_electrons_eV": 2.19, "least_unscreened_plasma_energy_over_polarisations_eV": 1.75, "polarisation_of_plasmon_and_onset": "in the direction in which the crystal conducts best", "lowest_plasmon_eV": 16.45, "interband_onset_eV": null, "reflectance_percent": {"450 nm": 52, "550 nm": 50, "633 nm": 52, "650 nm": 52}, "permittivity_at_633_nm": {"ε1": 4.5, "ε2": 22}, "interband_ε2": {"0.5 eV": 63, "0.75 eV": 47, "1 eV": 32, "1.25 eV": 29, "1.5 eV": 23, "2 eV": 21, "3 eV": 17, "5 eV": 8.7}, "colour_CIELAB": {"L*": 77, "a*": 1, "b*": -1, "C*": 1}, "sunlight_absorbed_by_an_opaque_piece_percent": 45, "daylight_through_a_10_nm_film_percent": 22, "width_of_hyperbolic_range_eV": 0.0, "absorption_of_a_small_sphere_in_water_um2_per_um3": {"400 to 700 nm": 12, "700 to 1350 nm": 4.9}, "mean_interband_ε2_from_800_to_2500_nm": 37}, "ground_state": {"method": "r²SCAN", "program": "dft", "energy_above_hull_meV_per_atom": 114, "magnetic_order": "none"}, "notes_on_the_results": {"notes": ["The free electrons' plasma energy is 2.19 eV (2.5 along b, 2.3 nearly perpendicular to the bc plane and 1.8 at 10° from c). The plasmon is given for light polarised in the direction in which the crystal conducts best. That polarisation's ε₁ first rises through zero at 0.35 eV, but with an ε₂ of 76 that is too damped to count as a plasmon. The lowest zero that is sharp, or has little loss, is the plasmon at 16.45 eV.", "For light polarised in the direction in which the crystal conducts best, the ε₂ of the transitions between bands is already over 1 at 0.3 eV, the lowest energy that is looked at, so no onset is given. A clear window, in which it stays under 1 just above the plasmon, is looked for only where the plasmon lies under 5 eV.", "At 633 nm, depending on the polarisation, the reflectance runs from 51 to 55%, a contrast of 4 points.", "The absorption of a small sphere of it in water has no strong, clear peak between 0.5 and 5 eV, but rises to 60 μm² per μm³ by 5 eV. The sphere's plasmon needs ε₁ near −3.5 and a small ε₂.", "From 2.65 eV to 3.57 eV, ε₁ is negative for one polarisation and positive for another, and that is the widest of several such stretches. But to count as hyperbolic it has to be larger in size than ε₂ in both, and no such range is 0.05 eV wide. Within that stretch it comes nearest at 2.96 eV, where ε is −2.1 + 16i at 55° from a and 2.2 + 17i at 23° from c."]}, "run_times": {"this_property": ["r²SCAN single point with independent-particle optics (9 atoms, 375 k-points, 132 bands, k·p interpolation between the k-points): 2.3 min on 4 vCPUs (Intel Xeon)."]}}